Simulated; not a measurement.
{"formula": "AgNiF6", "space_group": "R-3", "property": "relaxed structure and formation energy", "method": {"name": "r²SCAN+U (U = 2.4 eV on Ni)", "program": "dft", "known_error": "On oxides and halides with a U in our tests, it missed measured formation enthalpies by 0.03 eV per atom and volumes by 1% on average. Its competing phases and elements may have used any of our builds. Put on one zero, their energies agreed within 0.13 meV per atom in nine of ten, but about one magnetic run in fifty ended in another state."}, "notes": ["A learned potential took the relaxation's first steps, and DFT finished it. No distortion of lower symmetry was looked for, except any that an order of spins or orbitals brings, so the crystal may be unstable against one.", "The hull is built from a list of measured and predicted phases of these elements, in the same method. Most of those were relaxed by a learned potential and then loosely by DFT, which in a few left the potential's cell as it was.", "The energies of the metals with a U, and of O₂, F₂ and Cl₂, each have a shift that is fitted to measured formation enthalpies.", "In our tests on fluorides of Cr and Co, the method favoured the metal's higher valence by about 0.2 eV per metal atom, which bears on the energy above the hull.", "The formation energy is relative to fcc Ag, Ni's fitted energy and F₂'s fitted energy.", "Our list of phases has no other structure of this formula, so none was compared.", "r²SCAN+U can choose the wrong magnetic order, or give one to a crystal that really has none."], "caution": "Some of these results are doubtful; see the notes after them.", "structure": {"cell": {"a": 4.978, "c": 13.707}, "sites": [["Ag", "3a", 0, 0, 0], ["Ni", "3b", 0, 0, 0.5], ["F", "18f", 0.0247, 0.3693, 0.2453]], "relaxed_in": "r²SCAN+U (U = 2.4 eV on Ni)", "before_relaxation": {"source": "a calculated one from the Alexandria database", "space_group": "R-3", "cell": {"a": 5.073, "c": 13.901}, "sites": [["Ag", "3a", 0, 0, 0], ["Ni", "3b", 0, 0, 0.5], ["F", "18f", 0.0066, 0.357, 0.2479]]}}, "values": {"formation_energy_eV_per_atom": -1.488, "energy_above_hull_meV_per_atom": 26, "band_gap_eV": 0.45, "gap_is_direct": true, "least_direct_gap_eV": 0.45, "density_g_per_cm3": 4.75, "volume_Å3_per_atom": 12.26, "magnetic_order": "ferrimagnetic", "kind_of_order_is_decided_in_this_method": false, "net_moment_μB_per_formula_unit": 1.0, "dimensions_of_bonding": 3, "is_polar": false, "nearest_neighbours_Å": {"Ni–F": 1.85, "Ag–F": 2.08}, "neighbours": {"Ag": "6 F at 2.08 Å [AgF₆ octahedron]", "Ni": "6 F at 1.85 Å [NiF₆ octahedron]", "F": "1 Ni at 1.85 Å and 1 Ag at 2.08 Å (Ni–F–Ag 137°)"}, "shortest_distances_of_other_pairs_Å": {"Ag–Ni": 3.67}, "lowest_mixture_of_other_formulas": [{"formula": "AgF3", "space_group": "R-3c", "share_of_atoms": 0.5, "formation_energy_eV_per_atom": -1.178, "structure_is_from": "our own calculations"}, {"formula": "NiF3", "space_group": "R-3", "share_of_atoms": 0.5, "formation_energy_eV_per_atom": -1.849, "structure_is_from": "the Materials Project"}], "energy_above_that_mixture_meV_per_atom": 26}, "notes_on_the_results": {"notes": ["Through its 6 F, Ag shares corners with 6 Ni. Through its 6 F, Ni shares corners with 6 Ag.", "The relaxed crystal is itself among the listed phases, one built by analogy with a form of AgPdF₆.", "The magnetic order is undecided, since the states that were compared may fill their orbitals differently.", "In its magnetic order, a distortion shifts atoms by up to 0.06 Å, which is averaged out in the structure that is given. Before that averaging, half of Ni has 6 F at 1.80 Å and half has 6 F at 1.90 Å; Ag has 6 F (3 at 2.04 and 3 at 2.13 Å).", "Occupations of the d shells' natural orbitals, out of 1 for each spin, with U = 2.4 eV on Ni: half of Ni, majority 1.00 × 3, 0.60 × 2 and minority 1.00, 0.99 × 2, 0.35 × 2; half of Ni, majority 1.00 × 3, 0.86 × 2 and minority 1.00 × 3, 0.16 × 2.", "The electrons with a U may settle in several states, and this is the lowest that a search found in this cell.", "Both edges of the gap belong to the minority spin. Its gap is called direct or indirect in the zone of the magnetic cell, which is twice as large as the crystal's primitive cell and folds its bands.", "The crystal has moments on Ag, which has no U, and in our tests on such compounds the gap in r²SCAN+U was typically a third of HSE06's."]}, "run_times": {"relaxation_and_ground_state": ["The learned potential PET-OMat, first guess at the structure, which DFT may not use (8 atoms): 11 s on 4 vCPUs (AMD EPYC).", "r²SCAN+U single point, 10 runs (8 atoms): from 7 s (98 k-points, spin-polarised) to 21 s (8×8×8 k-mesh, spin-polarised) on 4 vCPUs (AMD EPYC), summing to 2.0 min.", "r²SCAN+U single point, 18 runs (spin-polarised): from 10 s (32 atoms, 16 k-points, light settings) to 68 s (32 atoms, 112 k-points) on 16 vCPUs (AMD EPYC), summing to 7.6 min.", "r²SCAN+U search for the lowest filling of the orbitals, 3 runs (spin-polarised, light settings): from 16 s (8 atoms, 3×3×3 k-mesh) to 54 s (32 atoms, 8 k-points) on 4 vCPUs (AMD EPYC), summing to 97 s.", "r²SCAN+U relaxation, 6 runs: from 12 s (8 atoms, 432 k-points, 8 steps) to 5.6 min (32 atoms, 112 k-points, spin-polarised, 22 steps) on 16 vCPUs (AMD EPYC), summing to 8.3 min.", "r²SCAN+U single point with band energies, 2 runs (16 atoms, 224 k-points, spin-polarised): 35 s (bands at 82 k-points) and 71 s (bands at 358 k-points) on 16 vCPUs (AMD EPYC).", "Together these used 5.0 vCPU-hours."]}}